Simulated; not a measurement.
{"formula": "RuIrO4", "space_group": "I4_1md", "property": "surface energy and work function", "of": {"face": "(1 0 1)", "terminations": ["half a plane of Ru, with O at 0.86 Å and RuO2 at 1.11 Å beneath it as cut", "half a plane of Ru, with O at 0.86 Å and IrO2 at 1.12 Å beneath it as cut"]}, "method": {"name": "r²SCAN on a slab", "program": "dft", "known_error": "In our r²SCAN tests on four faces of Fe and Ni, work functions were 0.25 to 1.0 eV too low, and Fe's mean surface energy matched measurement; other magnets' are untested."}, "notes": ["Those differ slightly, which adds to the error of any difference between the runs, and can by itself fail a check.", "The slab was started in the crystal's magnetic order, and no other was tried at the face.", "The surface stress is rough: in our test on one face of a metal, it went from 0.8 to 1.9 N/m with the mesh and the thickness.", "The moments are sizes, for each element's outermost atoms, however deep those lie. Each is within a sphere whose radius is about 0.4 of its atom's shortest bond, so a change in that bond at the face changes the value by that alone.", "The cut leaves half of one plane on each side, and a face that ends in a whole plane can have very different values.", "The cut breaks 14.1 Ru–O (1.95 to 1.99 Å) and 3.5 Ir–O (2.00 Å) bonds per nm², for the two new faces together.", "The slab's two sides differ, so its energy and stress are their means, and any pair of numbers is in the order of the terminations.", "The slab is bare and stoichiometric. A learned potential (PET-OMat) chose its cut and starting positions, from which r²SCAN relaxed it, with its middle held. A reconstruction may have been missed, and no other thickness was tried.", "The values leave out spin–orbit coupling.", "The remaining notes are on the crystal's structure and ground state.", "Without a U, r²SCAN can turn an insulating oxide or halide with moments into a metal.", "The magnetic orders were compared without spin–orbit coupling, which is strong on Ru, and can change which is lowest.", "r²SCAN can give a metal moments that are too large, or that the real one lacks, and can choose the wrong order."], "values": {"mean_surface_energy_J_per_m2": 2.28, "work_function_eV": [4.85, 4.87], "mean_tensile_surface_stress_averaged_over_directions_N_per_m": 0.0, "outer_atoms_move_out_from_slab_middle_A": [{"Ru": -0.27}, {"Ru": -0.26}], "moment_within_spheres_of_topmost_atoms_μB": [{"Ru": 0.39}, {"Ru": 0.35}], "their_moment_within_spheres_in_the_crystal_μB": [{"Ru": 0.68}, {"Ru": 0.68}]}, "structure": {"cell": {"a": 6.344, "c": 6.286}, "sites": [["Ru", "4a", 0, 0, 0], ["Ir", "4a", 0, 0, 0.4986], ["O", "8b", 0, 0.1926, 0.7502], ["O", "8b", 0, 0.1926, 0.2484]], "relaxed_in": "r²SCAN", "starting_structure": "a calculated one from the Open Quantum Materials Database", "slab": {"atoms": 72, "thickness_A": 13.4, "surface_cell": {"a": 5.48, "b": 10.51, "gamma": 100.3}}}, "ground_state": {"method": "r²SCAN", "program": "dft", "energy_above_hull_meV_per_atom": 0, "magnetic_order": "antiferromagnetic"}, "notes_on_the_results": {"notes": ["Another cut of this face gives 2.37 J/m², as the mean of its two sides.", "The remaining notes are on the crystal's structure and ground state.", "Spin–orbit coupling takes the ground state's density of states at the Fermi level from 0.23 to 0.28 per eV per atom."]}, "run_times": {"this_property": ["The learned potential PET-OMat, first guess at the structure, which DFT may not use (12 atoms): 9 s on 4 vCPUs (AMD EPYC).", "The learned potential PET-OMat, screening and relaxations of candidate slabs, 3 runs (at most 96 atoms): from 62 s (1 face) to 4.9 min (13 faces) on 16 vCPUs (AMD EPYC), summing to 8.3 min.", "r²SCAN relaxation in a fixed cell, 5 runs (spin-polarised, cell with vacuum): from 3.3 min (36 atoms, 49 k-points, 6 steps) to 9.9 min (72 atoms, 28 k-points, 7 steps) on 16 vCPUs (AMD EPYC), summing to 25 min.", "r²SCAN single point, 6 runs (spin-polarised): from 80 s (12 atoms, 1,500 k-points) to 5.9 min (24 atoms, 900 k-points) on 16 vCPUs (AMD EPYC), summing to 19 min.", "r²SCAN single point (36 atoms, 100 k-points, spin-polarised, cell with vacuum): 8.0 min on 16 vCPUs (AMD EPYC).", "r²SCAN single point (72 atoms, 60 k-points, spin-polarised, cell with vacuum): 25 min on 32 vCPUs (AMD EPYC).", "Together these used 29 vCPU-hours.", "These runs were for 4 cuts of its faces together."]}}